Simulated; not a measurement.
{"formula": "La3Co7Pt2", "space_group": "R-3m", "property": "plasma frequency and Fermi velocity", "method": {"name": "r²SCAN", "program": "The DFT code and BoltzTraP2 26.3.1", "known_error": "In our tests on 28 metals, its plasma frequencies missed the measured ones by 13% in the median and were mostly too high, most of all in the magnets Fe and FeSn, at 1.7 and 2.6 times the measured."}, "notes": ["BoltzTraP2 interpolated the bands from 290 irreducible k-points. The sums over the Fermi surface are at 300 K, without spin–orbit coupling. The plasma frequency is Drude's, unscreened. All electrons are taken to have one mean free path λ, which isn't calculated. Correlations that make electrons heavier are left out.", "These are the figures of the magnetic order that is given, and can change much with that order.", "The remaining notes are on the crystal's structure and ground state.", "r²SCAN puts the magnetic metals Cr, Fe and Co too low in energy beside many of their compounds, so one that has been made can seem unstable, most of all where that element is among its competing phases.", "A non-collinear magnetic order, of which none was calculated, may be lower.", "r²SCAN can give a metal moments that are too large, or that the real one lacks, and can choose the wrong order."], "caution": "The crystal's structure or ground state is in some doubt; see the notes after the results.", "structure": {"cell": {"a": 5.11, "c": 26.766}, "sites": [["La", "3a", 0, 0, 0], ["La", "6c", 0, 0, 0.1389], ["Co", "3b", 0, 0, 0.5], ["Co", "18h", 0.1691, 0.8309, 0.2517], ["Pt", "6c", 0, 0, 0.3319]], "relaxed_in": "r²SCAN", "starting_structure": "a guess, made by putting other elements into a known structure and scaling its cell"}, "values": {"plasma_frequency_eV": 1.53, "rms_fermi_velocity_1e5_m_per_s": 2.21, "resistivity_times_mean_free_path_1e-16_ohm_m2": 49.2, "lowest_plasma_frequency_eV": 0.77, "highest_plasma_frequency_eV": 1.79, "resistivity_times_mean_free_path_along_best_axis_1e-16_ohm_m2": 36.3, "resistivity_times_mean_free_path_along_worst_axis_1e-16_ohm_m2": 168, "spin_polarisation_of_current_percent": 3}, "ground_state": {"method": "r²SCAN", "program": "dft", "energy_above_hull_meV_per_atom": 275, "magnetic_order": "ferrimagnetic", "kind_of_order_is_decided_in_this_method": false}, "notes_on_the_results": {"notes": ["The plasma frequency is 1.79 eV in the ab plane and 0.77 along c, with a root mean square of 1.53.", "The resistivity times λ is 36.3 × 10⁻¹⁶ Ω m² in the ab plane and 168 along c, with a harmonic mean of 49.2.", "The mean plasma frequency is 1.10 eV for the majority spin and 1.06 eV for the minority spin, which add in squares. In these sums the two spins have 0.14 and 0.17 states per eV and atom, with root-mean-square velocities of 2.38 and 2.06 × 10⁵ m/s. With one relaxation time, the current's spin polarisation is 3%, in favour of the majority spin.", "The remaining notes are on the crystal's structure and ground state.", "The magnetic order is undecided, since most of the net moment is that of Co spins, alone or in chains or layers, on which the other spins' couplings largely cancel, and no order was obtained that differs only in that these alternate."]}, "run_times": {"this_property": ["r²SCAN single point with band energies, 5 runs (12 atoms, 500 k-points, spin-polarised): from 36 s (bands at 50 k-points) to 1.7 min (bands at 320 k-points) on 16 vCPUs (AMD EPYC), summing to 5.7 min.", "BoltzTraP2, band interpolation and Boltzmann transport, 3 runs (12 atoms, 16 bands): from 4 s (50 irreducible k-points) to 4 s (290 irreducible k-points) on 4 vCPUs (Intel Xeon), summing to 12 s.", "Together these used 92 vCPU-minutes."]}}